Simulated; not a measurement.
{"material": "amorphous SiO₂/largely crystalline HfO₂ with an oxide layer of 50% Ba and 50% Rb", "family": "dipole layers between amorphous silica and largely crystalline hafnia", "design": {"dopant": "Ba", "codopant": "Rb", "share": 50}, "added_cations_1e14_per_cm2": {"Ba": 3.63, "Rb": 3.63}, "method": "Learned potentials made this structure. NEP89 quenched the two films, and PET-MAD relaxed them, and then, with every mass set to 25 u, melted the middle of the stack at 5000 K, held it at 3200 K for 4.5 ps, cooled it to 1400 K in 9 ps and then to 100 K, and relaxed it. r²SCAN at 500 eV (PAW, Γ point, dipole correction) then relaxed it for up to 12 steps, towards 0.12 eV/Å. Atoms tagged 0 stayed where the potentials put them, and those tagged 2 moved as one body. The undoped stacks' and crystalline oxides' values were calculated beforehand in the DFT code, with the same PAW files. A threshold shift is the vacuum step of a blank, which is the same stack with a layer of HfO₂, less this stack's.", "check_against_measurements": "This method missed its check: for six elements, differences between mean shifts were 0.32 V off, where 0.25 was allowed and predicting no change gives 0.44. That supports a large change's direction, and not its size. The other quantities are unchecked. No measured shift was compared for Ba. No measured shift was compared for Rb.", "limits": "There is no silicon channel, gate metal or fixed charge, and the layer was put at the interface by hand. The potentials have no explicit long-range electrostatics. PET-MAD's energies favour large dipoles more than r²SCAN's do, so it probably exaggerates differences between layers. The slab's free faces can set its gap. The melt's height is fixed by an assumed volume for each oxide, which the added thickness mostly repeats.", "note": "This is one small glass. Its step scatters from glass to glass by 0.6 to 1.2 V, depending on the layer, so only the mean of many is a prediction. A state's shares are as the DFT code divides it among the atoms, and another division would give other shares.", "zero_of_the_shifts": "The blank only adds HfO₂ to HfO₂, which should shift nothing, yet its vacuum step lies 0.26 ± 0.05 V from that of the stack with no layer, for an unknown cause. So the zero of these shifts is unsure by about that much, and those from the blank were mostly more negative than the measured ones.", "threshold_shift_of_all_cells_V": {"mean": -1.64, "standard_error": 0.106, "cells": 126, "mean_from_the_stack_with_no_layer": -1.378}, "r2SCAN": {"vacuum_step_hafnia_less_silica_eV": -0.572, "slab_gap_eV": 4.145, "highest_filled_state_shares": {"Si": 0.0, "O": 0.94, "Hf": 0.05, "Ba": 0.01, "Rb": 0.0}, "lowest_empty_state_shares": {"Si": 0.07, "O": 0.58, "Hf": 0.08, "Ba": 0.12, "Rb": 0.15}, "threshold_shift_V": -1.211, "largest_force_left_eV_per_angstrom": 0.082, "dopants": {"Ba": {"effective_coordination_number": 4.94, "oxygen_bond_angstrom": 2.646, "share_of_its_oxygens_on_Si": 0.42, "share_of_its_oxygens_on_Hf": 0.58}, "Rb": {"effective_coordination_number": 5.54, "oxygen_bond_angstrom": 2.918, "share_of_its_oxygens_on_Si": 0.68, "share_of_its_oxygens_on_Hf": 0.32}}, "Si_O_Si_bridges": 45, "oxygens_on_one_Si": 6, "O_O_bonds": 0}, "structure_from_the_learned_potentials": {"cell_angstrom": [10.5, 10.5, 30.0], "elements": "Si Si Si O O Si O Si O O O O O Si O Si O Si O O O Si O O Si O O O O O Si Si Si O Si Si O Si O O O O Si O Si O O O O O Si Si O O O Si Si O O O Si O O Si O O O O O O O O O O Hf O Hf Hf Hf O O Hf O O O O O O Hf Hf O Hf Hf O O Hf Hf O O Hf Hf Hf O O O Hf O Hf O Hf Hf O O O O O Hf O O Hf O O O O O O O O O O Hf O O O O O Hf O O Hf O O O Hf Ba O O O Rb Ba O Rb Rb Ba Ba O Rb O", "tags": "01111111100001010101110111110010001100111110011111000000000100001001011121112222112112211221212212122121211122121112112211112121121122212122222111111111111111", "positions_angstrom": [[6.223, 4.49, 6.721], [6.224, 4.179, 9.835], [8.564, 2.478, 10.557], [2.363, 1.91, 14.854], [9.246, 5.869, 10.95], [1.67, 5.58, 10.916], [1.147, 4.82, 9.572], [9.67, 5.344, 12.502], [9.022, 4.222, 13.374], [4.187, 0.811, 6.07], [7.568, 8.087, 6.172], [6.368, 3.982, 8.249], [7.666, 4.291, 5.973], [4.263, 6.636, 12.105], [9.73, 7.758, 7.653], [3.652, 1.412, 14.055], [4.166, 2.169, 8.265], [7.391, 0.674, 12.312], [9.373, 4.705, 7.907], [8.713, 1.584, 11.893], [5.007, 1.568, 14.911], [2.552, 9.113, 13.152], [4.89, 8.663, 6.525], [3.602, 10.354, 13.475], [8.92, 7.389, 11.505], [6.216, 5.731, 10.053], [7.44, 7.798, 11.081], [7.018, 10.386, 10.933], [3.679, 10.112, 8.364], [10.27, 10.38, 7.381], [7.484, 0.139, 9.407], [9.988, 9.17, 8.395], [6.169, 7.696, 6.981], [6.127, 0.39, 8.546], [6.226, 7.314, 10.121], [4.844, 2.176, 11.557], [9.416, 6.224, 5.624], [9.2, 7.764, 6.118], [9.956, 3.207, 10.293], [3.212, 5.496, 11.438], [3.403, 7.727, 12.986], [0.805, 5.116, 12.26], [1.022, 8.625, 10.607], [8.571, 9.499, 9.072], [10.389, 3.931, 8.92], [4.843, 7.62, 10.896], [8.283, 1.545, 9.278], [7.471, 3.616, 10.67], [1.555, 7.142, 10.616], [7.674, 10.332, 13.593], [9.216, 4.729, 6.277], [3.746, 9.859, 6.744], [6.428, 7.874, 8.605], [5.076, 3.48, 6.115], [2.205, 9.547, 6.203], [0.645, 10.102, 6.048], [0.906, 2.618, 6.378], [0.977, 9.071, 9.015], [0.717, 1.18, 5.576], [4.981, 3.444, 10.57], [3.995, 2.358, 6.644], [5.842, 6.102, 6.683], [2.51, 2.918, 6.252], [4.596, 0.791, 9.027], [4.384, 0.935, 10.606], [0.59, 2.769, 7.998], [10.373, 3.712, 5.701], [1.848, 9.525, 11.674], [10.183, 8.895, 5.352], [9.25, 6.907, 13.063], [3.71, 2.399, 12.688], [6.376, 5.666, 19.002], [9.723, 4.682, 22.825], [6.132, 0.901, 18.954], [8.216, 4.766, 18.691], [1.586, 8.89, 14.369], [0.974, 0.548, 23.118], [6.223, 8.456, 24.215], [2.719, 3.209, 24.218], [6.223, 9.93, 22.826], [0.916, 3.292, 20.962], [9.64, 2.205, 20.49], [6.222, 1.957, 22.633], [0.894, 0.805, 20.956], [4.321, 8.609, 20.925], [4.471, 1.913, 24.59], [0.973, 1.918, 24.591], [4.438, 4.557, 16.835], [6.178, 2.164, 20.529], [9.722, 3.211, 24.218], [2.724, 9.932, 22.832], [9.861, 7.27, 20.49], [6.22, 3.208, 24.217], [4.734, 3.32, 19.776], [0.973, 7.166, 24.591], [9.726, 8.46, 24.219], [4.692, 9.863, 19.35], [2.723, 1.96, 22.632], [2.728, 0.383, 19.219], [4.472, 0.546, 23.117], [4.47, 5.794, 23.111], [7.943, 10.26, 18.891], [6.226, 7.206, 22.628], [4.451, 5.864, 21.021], [7.968, 1.913, 24.589], [0.743, 10.045, 19.154], [9.908, 3.493, 18.842], [2.607, 1.987, 20.49], [7.974, 7.163, 24.584], [0.972, 5.799, 23.115], [6.04, 7.149, 20.427], [0.969, 4.36, 24.644], [2.314, 3.183, 18.854], [9.873, 6.037, 18.897], [1.001, 6.003, 21.017], [4.471, 4.354, 24.639], [0.978, 4.594, 19.446], [1.298, 8.356, 20.095], [9.729, 1.962, 22.634], [2.723, 8.458, 24.217], [0.938, 9.607, 17.323], [2.46, 5.862, 18.841], [6.582, 8.878, 19.567], [7.808, 3.361, 20.199], [7.971, 4.355, 24.64], [8.014, 6.431, 20.91], [9.725, 9.932, 22.831], [4.393, 9.732, 17.408], [7.912, 4.269, 16.905], [6.222, 4.68, 22.825], [2.913, 7.204, 20.471], [9.693, 0.93, 18.912], [4.474, 7.161, 24.584], [2.721, 7.209, 22.631], [9.733, 7.212, 22.632], [4.476, 0.92, 20.996], [7.971, 5.794, 23.113], [7.909, 10.07, 17.006], [2.719, 4.682, 22.829], [7.972, 0.544, 23.118], [4.475, 9.603, 24.642], [7.971, 9.604, 24.643], [0.975, 9.608, 24.648], [4.41, 5.077, 18.662], [6.638, 4.245, 14.658], [7.98, 0.869, 20.957], [9.959, 8.573, 11.109], [5.235, 5.871, 13.102], [2.801, 4.727, 14.344], [2.646, 8.048, 16.681], [4.399, 7.299, 18.887], [0.882, 1.864, 12.384], [9.606, 8.778, 15.202], [3.764, 1.919, 17.139], [6.04, 9.714, 15.384], [9.381, 8.952, 19.585], [9.877, 2.022, 16.333], [6.193, 1.818, 12.385]]}, "structure_after_r2SCAN": {"cell_angstrom": [10.5, 10.5, 30.0], "elements": "Si Si Si O O Si O Si O O O O O Si O Si O Si O O O Si O O Si O O O O O Si Si Si O Si Si O Si O O O O Si O Si O O O O O Si Si O O O Si Si O O O Si O O Si O O O O O O O O O O Hf O Hf Hf Hf O O Hf O O O O O O Hf Hf O Hf Hf O O Hf Hf O O Hf Hf Hf O O O Hf O Hf O Hf Hf O O O O O Hf O O Hf O O O O O O O O O O Hf O O O O O Hf O O Hf O O O Hf Ba O O O Rb Ba O Rb Rb Ba Ba O Rb O", "tags": "01111111100001010101110111110010001100111110011111000000000100001001011121112222112112211221212212122121211122121112112211112121121122212122222111111111111111", "positions_angstrom": [[6.223, 4.49, 6.721], [6.158, 4.197, 9.825], [8.504, 2.514, 10.571], [2.143, 2.006, 14.742], [9.224, 5.858, 10.892], [1.656, 5.582, 10.9], [1.161, 4.796, 9.558], [9.636, 5.321, 12.447], [8.974, 4.18, 13.28], [4.187, 0.811, 6.07], [7.568, 8.087, 6.172], [6.368, 3.982, 8.249], [7.666, 4.291, 5.973], [4.199, 6.723, 12.097], [9.73, 7.758, 7.653], [3.468, 1.511, 14.017], [4.166, 2.169, 8.265], [7.278, 0.698, 12.316], [9.373, 4.705, 7.907], [8.602, 1.613, 11.908], [4.796, 1.729, 14.891], [2.43, 9.165, 13.126], [4.89, 8.663, 6.525], [3.441, 10.427, 13.488], [8.892, 7.364, 11.468], [6.059, 5.747, 10.041], [7.404, 7.764, 11.068], [6.985, 10.377, 10.935], [3.679, 10.112, 8.364], [10.27, 10.38, 7.381], [7.478, 0.138, 9.418], [9.988, 9.17, 8.395], [6.169, 7.696, 6.981], [6.127, 0.39, 8.546], [6.166, 7.328, 10.12], [4.74, 2.187, 11.53], [9.416, 6.224, 5.624], [9.2, 7.764, 6.118], [9.908, 3.218, 10.284], [3.195, 5.552, 11.422], [3.309, 7.792, 12.98], [0.772, 5.111, 12.219], [0.99, 8.619, 10.595], [8.571, 9.499, 9.072], [10.389, 3.931, 8.92], [4.801, 7.707, 10.896], [8.251, 1.557, 9.303], [7.414, 3.661, 10.665], [1.509, 7.135, 10.583], [7.482, 10.385, 13.625], [9.216, 4.729, 6.277], [3.746, 9.859, 6.744], [6.428, 7.874, 8.605], [5.076, 3.48, 6.115], [2.205, 9.547, 6.203], [0.645, 10.102, 6.048], [0.906, 2.618, 6.378], [0.977, 9.071, 9.015], [0.717, 1.18, 5.576], [4.914, 3.444, 10.535], [3.995, 2.358, 6.644], [5.842, 6.102, 6.683], [2.51, 2.918, 6.252], [4.596, 0.791, 9.027], [4.34, 0.92, 10.596], [0.59, 2.769, 7.998], [10.373, 3.712, 5.701], [1.806, 9.557, 11.621], [10.183, 8.895, 5.352], [9.211, 6.871, 13.019], [3.574, 2.44, 12.611], [5.81, 5.961, 18.883], [9.131, 4.975, 22.722], [5.564, 1.161, 18.849], [7.647, 5.031, 18.584], [1.366, 8.939, 14.255], [0.382, 0.84, 23.015], [5.631, 8.749, 24.112], [2.127, 3.502, 24.114], [5.631, 10.223, 22.723], [0.347, 3.565, 20.863], [9.064, 2.479, 20.389], [5.63, 2.25, 22.53], [0.316, 1.074, 20.846], [3.751, 8.877, 20.841], [3.879, 2.206, 24.487], [0.381, 2.211, 24.487], [3.864, 4.817, 16.78], [5.605, 2.424, 20.432], [9.131, 3.504, 24.115], [2.132, 10.225, 22.729], [9.283, 7.533, 20.385], [5.628, 3.501, 24.114], [4.187, 3.584, 19.655], [0.381, 7.459, 24.488], [9.134, 8.753, 24.116], [4.132, 10.106, 19.241], [2.131, 2.253, 22.529], [2.167, 0.641, 19.107], [3.88, 0.839, 23.014], [3.878, 6.087, 23.008], [7.384, 10.524, 18.818], [5.634, 7.499, 22.525], [3.869, 6.134, 20.911], [7.377, 2.206, 24.486], [0.175, 10.308, 19.046], [9.338, 3.764, 18.747], [2.031, 2.239, 20.38], [7.382, 7.456, 24.481], [0.38, 6.092, 23.012], [5.468, 7.424, 20.337], [0.377, 4.653, 24.541], [1.749, 3.438, 18.748], [9.287, 6.311, 18.785], [0.416, 6.274, 20.912], [3.879, 4.647, 24.536], [0.412, 4.853, 19.347], [0.722, 8.608, 19.953], [9.137, 2.255, 22.531], [2.132, 8.751, 24.114], [0.398, 9.897, 17.212], [1.901, 6.133, 18.752], [6.017, 9.138, 19.464], [7.228, 3.624, 20.084], [7.379, 4.648, 24.537], [7.434, 6.7, 20.807], [9.133, 10.225, 22.728], [3.888, 9.98, 17.289], [7.403, 4.506, 16.791], [5.63, 4.972, 22.722], [2.331, 7.482, 20.387], [9.13, 1.202, 18.821], [3.882, 7.454, 24.481], [2.13, 7.502, 22.528], [9.141, 7.505, 22.528], [3.897, 1.19, 20.89], [7.38, 6.087, 23.01], [7.446, 10.304, 16.938], [2.128, 4.975, 22.726], [7.38, 0.837, 23.014], [3.883, 9.896, 24.539], [7.379, 9.897, 24.54], [0.383, 9.901, 24.544], [3.851, 5.351, 18.593], [6.481, 4.2, 14.446], [7.398, 1.148, 20.852], [9.925, 8.556, 11.087], [5.188, 5.968, 13.076], [2.615, 4.875, 14.343], [2.141, 8.259, 16.678], [3.824, 7.612, 18.801], [0.764, 1.808, 12.363], [9.292, 8.9, 15.143], [3.377, 2.184, 17.081], [5.659, 9.773, 15.346], [8.818, 9.227, 19.51], [9.403, 2.145, 16.26], [6.085, 1.845, 12.365]]}, "run_times": ["melt and quench of 2 cells with the learned potential PET-MAD, 64 runs (158 atoms): 2,030 to 7,822 s each on 4 vCPUs (AMD EPYC, Intel Xeon).", "r²SCAN relaxation, 126 runs (158 atoms): 132 to 1,208 s each on 16 vCPUs (AMD EPYC, Intel Xeon).", "HSE06 single point, 4 runs (158 atoms): 403 to 913 s each on 16 vCPUs (AMD EPYC, Intel Xeon)."]}